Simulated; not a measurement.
{"formula": "LaNiAuGa2", "space_group": "P4/nmm", "property": "orbital make-up of the electronic states", "method": {"name": "r²SCAN, with Löwdin's projections of the states", "program": "our DFT code", "known_error": "In our tests on 61 crystals, our DFT code and VASP agreed within 0.05 eV on a centre and 1 point on a share nine times in ten, but another choice of orbitals often changes a share by 10 to 60% of itself, and typically moves a centre by 0.1 eV, or by 0.3 for an early metal's d and 0.7 for a metal's p."}, "notes": ["Our DFT code projects the states on free atoms' orbitals, made orthogonal by Löwdin's method, and our own script averages over energy, so counts and shares are approximate.", "A shell's centre is the mean energy of the middle 80% of its filled states, over all its element's atoms, and its marks are the means around their 10% and 90% points. Its count includes its share of the bonds, so a formally empty shell has one too.", "Energies are from the Fermi level, and states are counted down to −12 eV, or −17 for La 5d, Ga 4s and Ga 4p. A shell may have gaps between its marks, so its centre is a mean and needn't be a level. Weight in a distant band can pull a mark far out, and the centre too.", "Densities of states are of both spins, and are converged to about 5%, except beside narrow peaks and in dips. Those at the Fermi level are averaged over about 0.1 eV, so beside a steep edge they take in its tail.", "The rest of the states lies in shells that aren't named, such as most elements' outer s, or in no orbital, as between the atoms. Most metals' empty p shells aren't projected on, so their neighbours' counts and shares take in part of that weight.", "The d shell of La is wide enough to take in part of the neighbours' states, so its weight in the filled states and at the Fermi level can be too high.", "The f shell of La is empty in the free atom, so its count is mixed in from other states, and its weight in the filled states and at the Fermi level depends much on the projection.", "These states are calculated without spin–orbit coupling, which would split Au 5d."], "values": {"filled_shells": {"La 5d": {"electrons_per_atom": 2.2, "centre_eV": -2.46, "lower_mark_eV": -6.9, "upper_mark_eV": -0.2}, "La 4f": {"electrons_per_atom": 0.2, "centre_eV": -1.71, "lower_mark_eV": -5.0, "upper_mark_eV": -0.2}, "Ni 3d": {"electrons_per_atom": 8.9, "centre_eV": -1.76, "lower_mark_eV": -2.7, "upper_mark_eV": -0.9}, "Au 5d": {"electrons_per_atom": 9.6, "centre_eV": -4.87, "lower_mark_eV": -6.2, "upper_mark_eV": -3.4}, "Ga 4s": {"electrons_per_atom": 1.2, "centre_eV": -6.39, "lower_mark_eV": -8.5, "upper_mark_eV": -2.2}, "Ga 4p": {"electrons_per_atom": 2.3, "centre_eV": -2.71, "lower_mark_eV": -6.7, "upper_mark_eV": -0.3}}, "states_at_the_fermi_level_per_eV_per_atom": 0.61, "mean_states_per_eV_per_atom_in_ranges_from_the_fermi_level": {"−1.5 to 0 eV": 0.75, "−0.3 to 0 eV": 0.69, "0 to 0.3 eV": 0.58, "0 to 1.5 eV": 0.42}, "shares_at_the_fermi_level_percent": {"Ga 4p": 39, "La 5d": 29, "Ni 3d": 17, "Au 5d": 4, "La 4f": 3, "Ga 4s": 2, "the rest": 7}, "states_at_the_fermi_level_per_eV_per_atom_of_its_element": {"La 5d": 0.87, "La 4f": 0.077, "Ni 3d": 0.51, "Au 5d": 0.13, "Ga 4s": 0.032, "Ga 4p": 0.59}}, "structure": {"origin_choice": 2, "cell": {"a": 4.326, "c": 10.142}, "sites": [["La", "2c", 0.25, 0.25, 0.2628], ["Ni", "2c", 0.25, 0.25, 0.6159], ["Au", "2a", 0.75, 0.25, 0], ["Ga", "2b", 0.75, 0.25, 0.5], ["Ga", "2c", 0.25, 0.25, 0.8478]], "relaxed_in": "r²SCAN", "starting_structure": "a calculated one from the Open Quantum Materials Database"}, "ground_state": {"method": "r²SCAN", "program": "our DFT code", "energy_above_hull_meV_per_atom": 43, "magnetic_order": "none"}, "notes_on_the_results": {"notes": ["Within 1.5 eV of the Fermi level the density of states, per eV and atom and averaged over about 0.1 eV, is highest (1.79) at the lower end of that range. Within 1.5 eV of the Fermi level it is lowest (0.32) at +1.20 eV."]}, "run_times": {"this_property": ["Our DFT code, r²SCAN single point with density of states (10 atoms, 256 k-points, 1,575-point k-mesh for the density of states): 22 s on 16 vCPUs (AMD EPYC)."]}}